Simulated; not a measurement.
{"formula": "Y4GaSbN", "space_group": "Cmcm", "property": "orbital make-up of the electronic states", "method": {"name": "r²SCAN, with Löwdin's projections of the states", "program": "our DFT code", "known_error": "In our tests on 61 crystals, our DFT code and VASP agreed within 0.05 eV on a centre and 1 point on a share nine times in ten, but another choice of orbitals often changes a share by 10 to 60% of itself, and typically moves a centre by 0.1 eV, or by 0.3 for an early metal's d and 0.7 for a metal's p."}, "notes": ["Our DFT code projects the states on free atoms' orbitals, made orthogonal by Löwdin's method, and our own script averages over energy, so counts and shares are approximate.", "A shell's centre is the mean energy of the middle 80% of its filled states, over all its element's atoms, and its marks are the means around their 10% and 90% points. Its count includes its share of the bonds, so a formally empty shell has one too.", "What a shell has below the lowest energy that is counted, as in the 2s bands of N, O and F, is left out, so its count can be short.", "Energies are from the Fermi level, and states are counted down to −12 eV, or −17 for Ga 4s and Sb 5s. A shell may have gaps between its marks, so its centre is a mean and needn't be a level. Weight in a distant band can pull a mark far out, and the centre too.", "Densities of states are of both spins, and are converged to about 5%, except beside narrow peaks and in dips. Those at the Fermi level are averaged over about 0.1 eV, so beside a steep edge they take in its tail.", "The rest of the states lies in shells that aren't named, such as most elements' outer s, or in no orbital, as between the atoms. Most metals' empty p shells aren't projected on, so their neighbours' counts and shares take in part of that weight.", "The d shell of Y is wide enough to take in part of the neighbours' states, so its weight in the filled states and at the Fermi level can be too high.", "These states are calculated without spin–orbit coupling, which would split Sb 5p."], "caution": "The crystal's structure or ground state is in some doubt; see the notes after the results.", "values": {"filled_shells": {"Y 4d": {"electrons_per_atom": 1.9, "centre_eV": -2.6, "lower_mark_eV": -5.9, "upper_mark_eV": -0.4}, "Ga 4s": {"electrons_per_atom": 1.2, "centre_eV": -6.29, "lower_mark_eV": -6.6, "upper_mark_eV": -4.6}, "Ga 4p": {"electrons_per_atom": 2.7, "centre_eV": -1.51, "lower_mark_eV": -3.1, "upper_mark_eV": -0.8}, "Sb 5s": {"electrons_per_atom": 1.5, "centre_eV": -10.18, "lower_mark_eV": -10.4, "upper_mark_eV": -9.3}, "Sb 5p": {"electrons_per_atom": 3.8, "centre_eV": -3.37, "lower_mark_eV": -4.4, "upper_mark_eV": -2.3}, "N 2p": {"electrons_per_atom": 4.1, "centre_eV": -4.04, "lower_mark_eV": -5.0, "upper_mark_eV": -2.9}}, "states_at_the_fermi_level_per_eV_per_atom": 0.57, "mean_states_per_eV_per_atom_in_ranges_from_the_fermi_level": {"−1.5 to 0 eV": 0.39, "−0.3 to 0 eV": 0.42, "0 to 0.3 eV": 0.75, "0 to 1.5 eV": 0.73}, "shares_at_the_fermi_level_percent": {"Y 4d": 84, "Ga 4p": 6, "Sb 5p": 2, "N 2p": 2, "the rest": 5}, "states_at_the_fermi_level_per_eV_per_atom_of_its_element": {"Y 4d": 0.84, "Ga 4s": 0.013, "Ga 4p": 0.26, "Sb 5s": 0.009, "Sb 5p": 0.075, "N 2p": 0.067}}, "structure": {"cell": {"a": 6.542, "b": 15.686, "c": 6.561}, "sites": [["Y", "4c", 0, 0.0802, 0.25], ["Y", "4c", 0, 0.411, 0.25], ["Y", "8d", 0.25, 0.25, 0], ["Ga", "4c", 0, 0.8861, 0.25], ["Sb", "4c", 0, 0.6073, 0.25], ["N", "4c", 0, 0.2451, 0.25]], "relaxed_in": "r²SCAN", "starting_structure": "a calculated one from the Alexandria database"}, "ground_state": {"method": "r²SCAN", "program": "our DFT code", "energy_above_hull_meV_per_atom": 85, "magnetic_order": "ferromagnetic", "kind_of_order_is_decided_in_this_method": false}, "notes_on_the_results": {"notes": ["Within 1.5 eV of the Fermi level the density of states, per eV and atom and averaged over about 0.1 eV, is highest (1.03) at the upper end of that range. Within 1.5 eV of the Fermi level it is lowest (0.13) at −0.45 eV.", "The remaining notes are on the crystal's structure and ground state.", "The magnetic order is undecided, since the lowest states are too close to rank with confidence. DFT often gives a metal weak moments that the real one lacks, so this one's may not be real."]}, "run_times": {"this_property": ["Our DFT code, r²SCAN single point with density of states, 2 runs (14 atoms, 1,210-point k-mesh for the density of states, spin-polarised): 86 s (6×6×6 k-mesh) and 1.9 min (648 k-points) on 16 vCPUs (AMD EPYC)."]}}